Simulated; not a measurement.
{"formula": "ZrPd7Au4", "space_group": "P-1", "property": "electric field gradients and quadrupole couplings", "method": {"name": "r²SCAN", "program": "our DFT code", "known_error": "These runs use's own PAW data, which differ from the ground state's."}, "notes": ["The gradients are for atoms at rest. Vzz is the tensor's principal value of largest size. A coupling is the size of eQVzz/h, for the isotope's tabulated quadrupole moment Q (Stone, IAEA, INDC(NDS)-0833, 2021). A site's number counts its element's sites in the structure's order.", "Spin–orbit coupling is left out, which can move the gradients at and beside Au. In our tests it moved some heavy elements' by next to nothing, and Bi's in Bi₂Se₃ by over half."], "caution": "Some of these results are doubtful; see the notes after them.", "values": {"sites": {"Zr": {"Vzz_1e21_V_per_m2": 3.03, "asymmetry": 0.27, "isotope": "91Zr", "quadrupole_coupling_size_MHz": 12.9, "highest_NQR_line_MHz": 3.82}, "Pd1": {"Vzz_1e21_V_per_m2": 13.4, "asymmetry": 0.07, "isotope": "105Pd", "quadrupole_coupling_size_MHz": 214, "highest_NQR_line_MHz": 64.2}, "Pd2": {"Vzz_1e21_V_per_m2": 6.71, "asymmetry": 0.14, "isotope": "105Pd", "quadrupole_coupling_size_MHz": 107, "highest_NQR_line_MHz": 32.0}, "Pd3": {"Vzz_1e21_V_per_m2": 7.87, "asymmetry": 0.03, "isotope": "105Pd", "quadrupole_coupling_size_MHz": 126, "highest_NQR_line_MHz": 37.7}, "Pd4": {"Vzz_1e21_V_per_m2": 6.67, "asymmetry": 0.22, "isotope": "105Pd", "quadrupole_coupling_size_MHz": 106, "highest_NQR_line_MHz": 31.6}, "Au1": {"Vzz_1e21_V_per_m2": -2.14, "asymmetry": 0.32, "Vzz_axis": "at 46° to its shortest bond (to Pd)", "isotope": "197Au", "quadrupole_coupling_size_MHz": 28.3, "highest_NQR_line_MHz": 14.4}, "Au2": {"Vzz_1e21_V_per_m2": 9.63, "asymmetry": 0.24, "Vzz_axis": "along its bonds to Pd and Zr", "isotope": "197Au", "quadrupole_coupling_size_MHz": 127, "highest_NQR_line_MHz": 64.3}}}, "structure": {"cell": {"a": 4.909, "b": 5.689, "c": 7.514, "alpha": 77.86, "beta": 71.14, "gamma": 89.6}, "sites": [["Zr", "1a", 0, 0, 0], ["Pd", "1c", 0, 0.5, 0], ["Pd", "2i", 0.1675, 0.9213, 0.3267], ["Pd", "2i", 0.3269, 0.3248, 0.6756], ["Pd", "2i", 0.4972, 0.7507, 0.0009], ["Au", "2i", 0.1666, 0.4213, 0.3318], ["Au", "2i", 0.3364, 0.8285, 0.6659]], "relaxed_in": "r²SCAN", "starting_structure": "a calculated one from the Alexandria database"}, "ground_state": {"method": "r²SCAN", "program": "our DFT code", "energy_above_hull_meV_per_atom": 22, "magnetic_order": "none"}, "notes_on_the_results": {"notes": ["At Au1, a coarser mesh of k-points changes the gradient by 8%.", "By Löwdin's projections in our DFT code, Au1's d orbitals hold 9.72 electrons, and dxy + dx²−y² − (dxz + dyz)/2 − dz² is −0.01, with z along the axis of Vzz; Au2's d orbitals hold 9.69 electrons, and dxy + dx²−y² − (dxz + dyz)/2 − dz² is +0.04, with z along the axis of Vzz. These counts move charge from anions to cations, so they compare only between sites with like neighbours, and to about 0.03 electron. A positive imbalance makes Vzz more positive, but uneven p orbitals, which aren't counted, often outweigh it.", "The gradient at Pd1, Pd2, Pd3 and Pd4 is what is left of large parts that cancel. In our repeats of gradients over 0.3 × 10²¹ V/m² that passed our other checks, our DFT code's and VASP's sizes differed by over a quarter at 3 of 36 sites of Pd.", "The gradient at Au1 and Au2 is less sure than the known error says. Those of linear gold(I) were 11 to 38% too small, and those of square-planar gold(III) up to 1.9 mm/s off, most of all where the measured one is near zero.", "At Zr, Pd1, Pd2, Pd3 and Pd4, a coarser mesh of k-points may change the gradient by up to a quarter, or by 0.04 × 10²¹ V/m² where it is small."]}, "run_times": {"this_property": ["Our DFT code, r²SCAN single point with electric field gradients (12 atoms, 1,056 k-points): 1.8 min on 16 vCPUs (Intel Xeon).", "Our DFT code, r²SCAN single point with electric field gradients on a coarser k-mesh as a check (12 atoms, 480 k-points): 44 s on 16 vCPUs (Intel Xeon).", "Our DFT code, r²SCAN single point (12 atoms, 480 k-points): 31 s on 16 vCPUs (AMD EPYC).", "Together these used 49 vCPU-minutes."]}}